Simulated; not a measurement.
{"formula": "Sr5FeTi4O15", "space_group": "C2/m", "property": "phonon spectrum", "method": {"name": "harmonic phonons by finite displacements in r²SCAN+U", "program": "Our DFT code for the forces and phonopy 4.13 for the interpolation, with our own scripts for the force constants and sums", "known_error": "In our tests of r²SCAN, 11 of 136 crystals with a measured structure had an imaginary mode, and in 7 crystals whose lowest mode was at 20i to 73i cm⁻¹, VASP's lay within 9 cm⁻¹ of it."}, "notes": ["The force constants are from frozen waves at 8 distinct wavevectors, on a superlattice that is at least 11 Å across.", "Its magnetic state has less symmetry than its space group, as has any distortion that comes with it, which can split modes, and where it makes two kinds of one named point, the softer is listed.", "The LO–TO splitting is from Born charges and ε∞ found by perturbation theory in our DFT code with PBEsol+U, on the crystal as relaxed in PBEsol+U, with a U of 3.5 eV on Fe, so the longitudinal modes and the highest frequency are less sure than the rest.", "The optical frequencies at Γ are without the shift of the longitudinal modes.", "The zone's boundary is listed only where a wave doubles the cell.", "The dispersion's lines are in the reciprocal axes of the conventional cell, and run from Γ up to the wave that doubles the primitive cell. A point with * is interpolated, which is least sure for the lowest branches, and can make a real mode imaginary. At ζ = 0 the longitudinal modes have their shift for that direction. The moments make some equivalent directions unlike. Each line is only one of those, and its indices don't say which.", "A negative frequency is an imaginary one.", "Wavevectors q are in the reciprocal axes of the conventional cell.", "The remaining notes are on the crystal's structure and ground state.", "In our tests on oxides, the gap in r²SCAN with a U missed measured ones by 0.5 eV on average, and was about as often too wide as too narrow.", "r²SCAN+U can choose the wrong magnetic order, or give one to a crystal that really has none."], "caution": "Some of these results are doubtful; see the notes after them.", "values": {"has_imaginary_modes": true, "most_imaginary_frequency_cm-1": -198, "most_imaginary_at": "q = (0, 0, 1/2)", "highest_frequency_cm-1": 844, "optical_frequencies_at_gamma_cm-1": [-153, 93, 95, 102, 107, 110, 110, 112, 112, 113, 115, 121, 121, 121, 124, 125, 126, 132, 172, 172, 176, 176, 178, 186, 188, 191, 193, 194, 196, 200, 216, 250, 253, 254, 267, 271, 280, 280, 305, 314, 336, 353, 356, 358, 366, 369, 371, 377, 377, 379, 409, 417, 418, 433, 448, 470, 473, 484, 501, 509, 517, 527, 527, 539, 552, 552, 555, 573, 724, 806, 812, 823], "highest_longitudinal_frequency_at_gamma_cm-1": 824, "frequencies_at_zone_boundary_cm-1": {"q = (0, 0, 1/2)": [-198, 80, 84, 85, 89, 92, 94, 109, 110, 117, 119, 120, 123, 124, 124, 126, 128, 129, 132, 132, 134, 148, 154, 168, 173, 175, 175, 188, 193, 206, 217, 219, 227, 229, 242, 247, 272, 289, 291, 294, 309, 310, 316, 322, 324, 344, 347, 354, 367, 376, 390, 390, 413, 418, 420, 436, 452, 455, 463, 478, 481, 504, 504, 509, 521, 527, 542, 553, 554, 584, 708, 760, 783, 825, 826], "q = (1, 0, 1/2)": [-191, -64, -63, -53, 91, 92, 95, 97, 102, 104, 105, 107, 118, 122, 124, 132, 136, 137, 138, 157, 163, 169, 182, 184, 187, 190, 194, 199, 211, 211, 213, 217, 236, 242, 243, 251, 268, 279, 285, 287, 297, 312, 313, 317, 322, 326, 326, 364, 368, 372, 390, 398, 414, 421, 428, 429, 438, 462, 472, 477, 489, 506, 514, 519, 520, 528, 541, 545, 554, 559, 706, 782, 783, 787, 844], "q = (1, 0, 0)": [-190, 55, 77, 78, 80, 80, 105, 110, 114, 115, 117, 117, 120, 122, 122, 122, 127, 130, 130, 139, 141, 151, 154, 161, 164, 167, 171, 187, 188, 197, 212, 236, 238, 261, 261, 264, 265, 281, 284, 286, 306, 307, 325, 326, 334, 335, 342, 354, 354, 385, 399, 407, 409, 413, 436, 451, 452, 456, 469, 475, 477, 501, 516, 523, 530, 530, 537, 541, 543, 557, 715, 763, 789, 815, 837], "q = (1/2, 1/2, 0)": [-58, 40, 96, 97, 98, 102, 104, 107, 109, 110, 112, 114, 117, 117, 122, 124, 126, 136, 139, 159, 178, 184, 186, 192, 192, 212, 214, 215, 220, 227, 233, 236, 244, 256, 259, 270, 274, 277, 304, 304, 310, 314, 317, 319, 332, 335, 344, 350, 354, 378, 381, 398, 411, 419, 430, 450, 457, 460, 479, 483, 490, 491, 495, 507, 529, 536, 542, 552, 553, 562, 719, 772, 785, 801, 819], "q = (1/2, 1/2, 1/2)": [72, 101, 103, 106, 107, 107, 112, 112, 113, 115, 117, 119, 120, 122, 124, 141, 142, 147, 153, 169, 174, 178, 182, 184, 187, 190, 192, 199, 200, 220, 227, 229, 240, 252, 264, 272, 279, 282, 289, 301, 312, 320, 328, 332, 338, 341, 344, 358, 364, 369, 377, 390, 391, 401, 402, 424, 443, 470, 476, 490, 496, 506, 510, 516, 527, 539, 548, 551, 554, 567, 713, 740, 778, 800, 829]}, "dispersion_cm-1": {"(ζ, 0, 0)": {"ζ = 0": [-153, 0, 0, 0, 93, 95, 104, 110, 110, 111, 112, 113, 114, 115, 121, 121, 121, 124, 125, 130, 163, 172, 172, 176, 176, 186, 187, 188, 191, 194, 196, 199, 216, 250, 253, 254, 267, 271, 280, 280, 305, 307, 333, 353, 356, 358, 366, 369, 371, 377, 377, 378, 409, 417, 418, 432, 448, 450, 471, 473, 484, 501, 509, 517, 527, 534, 539, 552, 553, 562, 724, 748, 809, 812, 823], "ζ = 1/2*": [-175, 45, 48, 68, 76, 97, 102, 108, 112, 115, 115, 117, 118, 118, 120, 122, 124, 128, 136, 142, 145, 148, 152, 166, 167, 171, 189, 189, 199, 205, 218, 221, 235, 237, 240, 248, 265, 268, 271, 306, 313, 317, 328, 335, 342, 347, 348, 365, 366, 375, 393, 400, 407, 410, 434, 436, 452, 455, 467, 472, 483, 501, 512, 518, 525, 535, 538, 546, 552, 559, 719, 756, 797, 815, 832], "ζ = 1": [-190, 55, 77, 78, 80, 80, 105, 110, 114, 115, 117, 117, 120, 122, 122, 122, 127, 130, 130, 139, 141, 151, 154, 161, 164, 167, 171, 187, 188, 197, 212, 236, 238, 261, 261, 264, 265, 281, 284, 286, 306, 307, 325, 326, 334, 335, 342, 354, 354, 385, 399, 407, 409, 413, 436, 451, 452, 456, 469, 475, 477, 501, 516, 523, 530, 530, 537, 541, 543, 557, 715, 763, 789, 815, 837]}, "(0, ζ, 0)": {"ζ = 0": [-153, 0, 0, 0, 93, 95, 102, 107, 110, 112, 112, 113, 115, 119, 121, 121, 121, 124, 127, 132, 164, 172, 176, 176, 178, 180, 186, 190, 193, 193, 196, 200, 216, 249, 252, 254, 267, 271, 279, 280, 305, 314, 336, 353, 356, 358, 366, 369, 371, 377, 377, 379, 407, 417, 418, 433, 448, 452, 470, 473, 484, 502, 509, 517, 527, 529, 552, 552, 555, 573, 722, 724, 806, 812, 823], "ζ = 1/2*": [-55, 74, 82, 93, 95, 101, 103, 107, 108, 108, 111, 114, 116, 116, 117, 123, 123, 129, 158, 163, 167, 182, 184, 188, 194, 203, 213, 220, 228, 229, 240, 247, 251, 258, 261, 262, 266, 274, 292, 309, 310, 312, 319, 332, 338, 340, 343, 346, 354, 365, 367, 392, 415, 431, 436, 438, 457, 467, 480, 481, 486, 491, 492, 511, 530, 535, 540, 554, 555, 561, 719, 772, 786, 798, 820], "ζ = 1": [-190, 55, 77, 78, 80, 80, 105, 110, 114, 115, 117, 117, 120, 122, 122, 122, 127, 130, 130, 139, 141, 151, 154, 161, 164, 167, 171, 187, 188, 197, 212, 236, 238, 261, 261, 264, 265, 281, 284, 286, 306, 307, 325, 326, 334, 335, 342, 354, 354, 385, 399, 407, 409, 413, 436, 451, 452, 456, 469, 475, 477, 501, 516, 523, 530, 530, 537, 541, 543, 557, 715, 763, 789, 815, 837]}, "(0, 0, ζ)": {"ζ = 0": [-153, 0, 0, 0, 93, 95, 102, 110, 110, 112, 112, 113, 115, 119, 121, 121, 121, 125, 125, 128, 164, 172, 172, 176, 178, 186, 188, 188, 191, 194, 196, 196, 216, 250, 252, 253, 267, 271, 279, 280, 305, 312, 335, 353, 356, 358, 366, 369, 371, 377, 377, 378, 409, 416, 417, 433, 448, 451, 473, 473, 484, 501, 509, 517, 527, 539, 541, 552, 555, 569, 724, 733, 807, 812, 824], "ζ = 1/4*": [-190, 24, 54, 59, 92, 105, 106, 107, 110, 114, 117, 119, 122, 124, 125, 125, 127, 136, 142, 146, 147, 153, 154, 155, 168, 173, 186, 187, 198, 202, 211, 218, 239, 239, 255, 258, 264, 271, 278, 280, 310, 322, 329, 329, 340, 344, 345, 362, 376, 376, 381, 385, 407, 408, 433, 444, 447, 454, 460, 476, 486, 502, 507, 518, 524, 527, 540, 549, 558, 577, 713, 747, 793, 819, 828], "ζ = 5/12*": [-198, 58, 79, 80, 95, 98, 106, 108, 112, 117, 118, 119, 122, 124, 125, 127, 128, 130, 133, 135, 135, 148, 151, 162, 176, 177, 181, 191, 191, 208, 209, 219, 226, 236, 237, 260, 268, 282, 284, 299, 306, 309, 316, 319, 340, 341, 352, 355, 364, 373, 388, 390, 412, 416, 424, 439, 452, 454, 462, 476, 483, 504, 505, 511, 521, 527, 542, 551, 555, 583, 708, 758, 785, 823, 827], "ζ = 1/2": [-198, 80, 84, 85, 89, 92, 94, 109, 110, 117, 119, 120, 123, 124, 124, 126, 128, 129, 132, 132, 134, 148, 154, 168, 173, 175, 175, 188, 193, 206, 217, 219, 227, 229, 242, 247, 272, 289, 291, 294, 309, 310, 316, 322, 324, 344, 347, 354, 367, 376, 390, 390, 413, 418, 420, 436, 452, 455, 463, 478, 481, 504, 504, 509, 521, 527, 542, 553, 554, 584, 708, 760, 783, 825, 826]}}, "density_of_states": {"bin_width_cm-1": 50, "percent_of_modes": [1, 5, 19, 10, 9, 8, 9, 7, 6, 7, 7, 4, 0, 0, 2, 3, 2], "percent_imaginary": 0.8}, "mean_frequency_cm-1": null, "zero_point_energy_meV_per_atom": null, "vibrational_entropy_J_per_K_mol_atoms": null, "isochoric_heat_capacity_J_per_K_mol_atoms": null}, "structure": {"cell": {"a": 16.477, "b": 5.535, "c": 6.76, "beta": 105.37}, "sites": [["Sr", "2a", 0, 0, 0], ["Sr", "4i", 0.1983, 0, 0.7963], ["Sr", "4i", 0.4014, 0, 0.5997], ["Fe", "2c", 0, 0, 0.5], ["Ti", "4i", 0.2012, 0, 0.296], ["Ti", "4i", 0.4018, 0, 0.1021], ["O", "2b", 0, 0.5, 0], ["O", "4f", 0.25, 0.25, 0.5], ["O", "4i", 0.0949, 0, 0.4053], ["O", "4i", 0.297, 0, 0.1944], ["O", "8j", 0.0518, 0.2528, 0.703], ["O", "8j", 0.1486, 0.2497, 0.1041]], "relaxed_in": "r²SCAN+U (U = 2.5 eV on Fe and 1.4 eV on Ti)", "starting_structure": "a calculated one from the Alexandria database"}, "ground_state": {"method": "r²SCAN+U", "program": "our DFT code", "energy_above_hull_meV_per_atom": 17, "magnetic_order": "antiferromagnetic"}, "notes_on_the_results": {"notes": ["There are imaginary modes at 6 of the 8 wavevectors that were calculated. The lowest calculated mode is 198i cm⁻¹ at q = (0, 0, 1/2). It has 97% of its kinetic energy on O, and moves the atoms mostly along b. O moves furthest. So the crystal would distort at 0 K, unless zero-point motion prevents it. Heat can make such a structure stable, which harmonic phonons can't show.", "The sums over the modes don't count as values, since they need every mode to be real. With every imaginary mode, which is 0.8% of all, taken as a real one of the same size, the sums over the zone give a mean frequency of 314 cm⁻¹, a zero-point energy of 58.4 meV per atom, and at 298 K an entropy of 22.4 and a heat capacity of 20.1 J/(K·mol of atoms). The lowest gap in the spectrum runs from 583 to 706 cm⁻¹.", "The forces are those of its calculated antiferromagnetic order at 0 K."]}, "run_times": {"this_property": ["Our DFT code, r²SCAN+U single point, 328 runs (spin-polarised): from 2.6 min (50 atoms, 144 k-points) to 30 min (100 atoms, 72 k-points) on 16 vCPUs, summing to 41 h.", "Our DFT code, r²SCAN+U single point, 39 runs (100 atoms, 72 k-points, spin-polarised): 3.9 to 14 min each on 32 vCPUs, summing to 4.5 h.", "Our DFT code, PBEsol+U single point, 3 runs (50 atoms, spin-polarised): from 12 s (18 k-points) to 42 s (72 k-points) on 16 vCPUs (AMD EPYC), summing to 72 s.", "Our DFT code, PBEsol+U search for the lowest filling of the orbitals (50 atoms, 6 k-points, spin-polarised, light settings): 24 s on 4 vCPUs (AMD EPYC).", "Our DFT code, PBEsol+U relaxation (50 atoms, 36 k-points, spin-polarised, 13 steps): 2.1 min on 16 vCPUs (AMD EPYC).", "Our DFT code, PBEsol+U single point with band energies, 3 runs (50 atoms, 72 k-points, spin-polarised): from 47 s (bands at 15 k-points) to 2.0 min (bands at 155 k-points) on 16 vCPUs (AMD EPYC), summing to 4.2 min.", "Our DFT code, PBEsol+U DFPT permittivity and Born charges with their ground state (50 atoms, 60 k-points, further k-points of its own for the field's response, spin-polarised): 6.0 min on 16 vCPUs (AMD EPYC).", "phonopy, phonon spectrum and thermal properties from given force constants (25 atoms): 11 s on 4 vCPUs (AMD EPYC).", "phonopy, phonon density of states from given force constants (25 atoms): 5 s on 4 vCPUs (AMD EPYC).", "phonopy, phonon dispersion from given force constants (25 atoms): 2 s on 4 vCPUs (AMD EPYC).", "Together these used 808 vCPU-hours."]}}